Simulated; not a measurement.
{"formula": "Ca3Rh2", "space_group": "R-3", "property": "relaxed structure and formation energy", "method": {"name": "r²SCAN", "program": "dft", "known_error": "On alloys and other crystals with few anions or none in our tests, it missed measured formation enthalpies by 0.05 eV per atom and volumes by 1.5% on average. Its competing phases and elements may have used any of our builds. Put on one zero, their energies agreed within 0.13 meV per atom in nine of ten, but about one magnetic run in fifty ended in another state."}, "notes": ["A learned potential took the relaxation's first steps, and DFT finished it. No distortion of lower symmetry was looked for, except any that an order of spins or orbitals brings, so the crystal may be unstable against one.", "The hull is built from a list of measured and predicted phases of these elements, in the same method. Most of those were relaxed by a learned potential and then loosely by DFT, which in a few left the potential's cell as it was.", "In our tests the cohesive energies of 22 transition metals missed by 0.4 eV per atom on average, and a compound carries its elements' errors in proportion.", "The states at the Fermi level are averaged over about 0.1 eV.", "A label such as Ca1 counts that element's sites, in the structure's order.", "The formation energy is relative to fcc Ca and fcc Rh.", "Our list of phases has no other structure of this formula, so none was compared."], "values": {"formation_energy_eV_per_atom": -0.305, "energy_above_hull_meV_per_atom": 63, "cohesive_energy_eV_per_atom": 3.73, "band_gap_eV": 0.0, "states_at_fermi_level_per_eV_per_atom": 0.51, "unenhanced_sommerfeld_coefficient_mJ_per_K2_per_mol_of_atoms": 1.2, "density_g_per_cm3": 4.48, "volume_Å3_per_atom": 24.15, "magnetic_order": "none", "dimensions_of_bonding": 3, "is_polar": false, "nearest_neighbours_Å": {"Rh–Rh": 2.76, "Ca–Rh": 2.85}, "neighbours": {"Ca1": "6 Rh at 3.01 Å and 8 Ca (2 at 3.34 and 6 at 3.45 Å)", "Ca2": "6 Rh (3 at 2.85 and 3 at 3.04 Å) and 4 Ca (1 at 3.34 and 3 at 3.48 Å)", "Ca3": "5 Rh at 2.90 to 3.31 Å and 3 Ca (1 at 3.45, 1 at 3.48 and 1 at 3.64 Å)", "Rh": "1 Rh at 2.76 Å and 8 Ca at 2.85 to 3.31 Å"}, "lowest_mixture_of_other_formulas": [{"formula": "Ca5Rh2", "space_group": "C2/c", "share_of_atoms": 0.7, "formation_energy_eV_per_atom": -0.333, "structure_is_from": "Alexandria"}, {"formula": "CaRh2", "space_group": "P6_3/mmc", "share_of_atoms": 0.3, "formation_energy_eV_per_atom": -0.448, "structure_is_by_analogy": true}], "energy_above_that_mixture_meV_per_atom": 63}, "structure": {"cell": {"a": 8.758, "c": 16.361}, "sites": [["Ca", "3a", 0, 0, 0], ["Ca", "6c", 0, 0, 0.204], ["Ca", "18f", 0.0112, 0.2646, 0.5923], ["Rh", "18f", 0.0196, 0.6056, 0.5663]], "relaxed_in": "r²SCAN", "before_relaxation": {"source": "a calculated one from the Open Quantum Materials Database", "space_group": "R-3", "cell": {"a": 8.789, "c": 16.43}, "sites": [["Ca", "3a", 0, 0, 0], ["Ca", "6c", 0, 0, 0.2042], ["Ca", "18f", 0.0097, 0.2624, 0.592], ["Rh", "18f", 0.0202, 0.6068, 0.5671]]}}, "notes_on_the_results": {"notes": ["The relaxed crystal is itself among the listed phases, one from OQMD.", "No lower state came from starting with parallel or opposed spins."]}, "run_times": {"relaxation_and_ground_state": ["The learned potential PET-MAD, first guess at the structure, which DFT may not use (15 atoms): 13 s on 4 vCPUs (AMD EPYC).", "r²SCAN single point, 3 runs (15 atoms): from 12 s (108 k-points, light settings) to 41 s (3×3×3 k-mesh, spin-polarised) on 4 vCPUs (Intel Xeon), summing to 73 s.", "r²SCAN single point, 9 runs: from 9 s to 66 s (both of those: 15 atoms, 108 k-points, spin-polarised, light settings) on 16 vCPUs, summing to 3.4 min.", "r²SCAN relaxation (15 atoms, 5×5×5 k-mesh, 5 steps): 8 s on 16 vCPUs (AMD EPYC).", "r²SCAN single point with band energies (15 atoms, 162 k-points, bands at 112 k-points): 16 s on 16 vCPUs (AMD EPYC).", "Together these used 66 vCPU-minutes."]}}